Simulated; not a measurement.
{"formula": "VGaAl", "space_group": "I4/mmm", "property": "Bader charges", "method": {"name": "r²SCAN, with Bader's analysis of the density", "program": "our DFT code", "known_error": "In our tests on over 100 crystals, our DFT code's and VASP's mean charges of an element differed by 0.01 e in the median, and by about 0.3 e at most, in perchlorates, where our DFT code's match a calculation with all the electrons."}, "notes": ["A Bader charge is not an oxidation state: in a salt it's usually smaller, and in an alloy it also counts how the atoms share the space.", "Our own script averages the atoms' charges, and gives any maximum of the density on a bond between two like atoms of a non-metal or metalloid to those atoms.", "Electrons between the atoms, as in an electride, count as an atom's unless the density has a maximum there."], "values": {"mean_charges_e": {"V": 0.48, "Ga": -1.49, "Al": 1.02}, "mean_basin_volumes_Å3": {"V": 12.2, "Ga": 22.5, "Al": 10.9}}, "structure": {"cell": {"a": 3.764, "c": 12.886}, "sites": [["V", "4c", 0, 0.5, 0], ["Ga", "4e", 0, 0, 0.146], ["Al", "4e", 0, 0, 0.3441]], "relaxed_in": "r²SCAN", "starting_structure": "a calculated one from the Alexandria database"}, "ground_state": {"method": "r²SCAN", "program": "our DFT code", "energy_above_hull_meV_per_atom": 81, "magnetic_order": "none"}, "notes_on_the_results": {"notes": ["The remaining notes are on the crystal's structure and ground state.", "The crystal's relaxation began in space group Immm with 6 atoms in the primitive cell, and ended within 0.03 Å of the higher symmetry of space group I4/mmm."]}, "run_times": {"this_property": ["Our DFT code, r²SCAN single point with Bader charges (6 atoms, 1,125 k-points): 30 s on 4 vCPUs (Intel Xeon)."]}}